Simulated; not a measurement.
{"formula": "Nb2Ni9Al", "space_group": "P4/mmm", "property": "Bader charges", "method": {"name": "r²SCAN, with Bader's analysis of the density", "program": "our DFT code", "known_error": "In our tests on over 100 crystals, our DFT code's and VASP's mean charges of an element differed by 0.01 e in the median, and by about 0.3 e at most, in perchlorates, where our DFT code's match a calculation with all the electrons."}, "notes": ["Sites are numbered by element in the order of the structure's list, and are given only where an element's atoms differ by 0.05 e or more.", "A Bader charge is not an oxidation state: in a salt it's usually smaller, and in an alloy it also counts how the atoms share the space.", "Our own script averages the atoms' charges, and gives any maximum of the density on a bond between two like atoms of a non-metal or metalloid to those atoms.", "Electrons between the atoms, as in an electride, count as an atom's unless the density has a maximum there."], "structure": {"cell": {"a": 3.616, "c": 10.741}, "sites": [["Nb", "2g", 0, 0, 0.3257], ["Ni", "1c", 0.5, 0.5, 0], ["Ni", "2e", 0, 0.5, 0.5], ["Ni", "2h", 0.5, 0.5, 0.3324], ["Ni", "4i", 0, 0.5, 0.1621], ["Al", "1a", 0, 0, 0]], "relaxed_in": "r²SCAN", "starting_structure": "a calculated one from the Alexandria database"}, "values": {"mean_charges_e": {"Nb": 1.27, "Ni": -0.5, "Al": 1.93}, "charges_of_unlike_sites_e": {"Ni1": -0.61, "Ni2": -0.4, "Ni3": -0.42, "Ni4": -0.56}, "mean_basin_volumes_Å3": {"Nb": 12.1, "Ni": 12.3, "Al": 5.6}}, "ground_state": {"method": "r²SCAN", "program": "our DFT code", "energy_above_hull_meV_per_atom": 46, "magnetic_order": "none"}, "run_times": {"this_property": ["Our DFT code, r²SCAN single point with Bader charges (12 atoms, 588 k-points): 37 s on 4 vCPUs (AMD EPYC)."]}}